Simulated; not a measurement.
{"formula": "La6CoTe2", "space_group": "P-62m", "property": "relaxed structure and formation energy", "method": {"name": "r²SCAN+rVV10", "program": "dft", "known_error": "On compounds with a large volume per atom in our tests, it missed measured formation enthalpies by 0.06 eV per atom and volumes by 1.7% on average. Its competing phases and elements may have used any of our builds. Put on one zero, their energies agreed within 0.13 meV per atom in nine of ten, but about one magnetic run in fifty ended in another state."}, "notes": ["A learned potential took the relaxation's first steps, and DFT finished it. No distortion of lower symmetry was looked for, except any that an order of spins or orbitals brings, so the crystal may be unstable against one.", "The values with spin–orbit coupling rest on a further run, with no atom moved and the spins started along c. All the others leave it out.", "The hull is built from a list of measured and predicted phases of these elements, in the same method. Most of those were relaxed by a learned potential and then loosely by DFT, which in a few left the potential's cell as it was.", "In our tests the cohesive energies of 22 transition metals missed by 0.4 eV per atom on average, and a compound carries its elements' errors in proportion.", "The states at the Fermi level are averaged over about 0.1 eV.", "A label such as La1 counts that element's sites, in the structure's order.", "Our list of phases has no other structure of this formula, so none was compared."], "caution": "Some of these results are doubtful; see the notes after them.", "structure": {"cell": {"a": 8.778, "c": 4.016}, "sites": [["La", "3f", 0.4154, 0, 0], ["La", "3g", 0.7668, 0, 0.5], ["Co", "1a", 0, 0, 0], ["Te", "2d", "1/3", "2/3", 0.5]], "relaxed_in": "r²SCAN+rVV10", "before_relaxation": {"source": "a calculated one from the Alexandria database", "space_group": "P-62m", "cell": {"a": 8.834, "c": 4.017}, "sites": [["La", "3f", 0.4167, 0, 0], ["La", "3g", 0.7654, 0, 0.5], ["Co", "1a", 0, 0, 0], ["Te", "2d", "1/3", "2/3", 0.5]]}}, "values": {"formation_energy_eV_per_atom": -0.806, "energy_above_hull_meV_per_atom": 37, "cohesive_energy_eV_per_atom": 4.74, "band_gap_eV": 0.0, "states_at_fermi_level_per_eV_per_atom": 0.77, "unenhanced_sommerfeld_coefficient_mJ_per_K2_per_mol_of_atoms": 1.82, "density_g_per_cm3": 7.11, "volume_Å3_per_atom": 29.78, "magnetic_order": "antiferromagnetic", "kind_of_order_is_decided_in_this_method": false, "net_moment_μB_per_formula_unit": 0.0, "formation_energy_with_spin_orbit_eV_per_atom": -0.804, "band_gap_with_spin_orbit_eV": 0.0, "states_at_fermi_level_with_spin_orbit_per_eV_per_atom": 0.75, "dimensions_of_bonding": 3, "is_polar": false, "nearest_neighbours_Å": {"La–Co": 2.87, "La–Te": 3.32}, "neighbours": {"La1": "4 Te at 3.32 Å, 1 Co at 3.65 Å and 8 La (2 at 3.68, 4 at 3.75 and 2 at 4.02 Å)", "La2": "2 Co at 2.87 Å (89° apart), 2 Te at 3.45 Å and 10 La at 3.55 to 4.02 Å", "Co": "9 La (6 at 2.87 and 3 at 3.65 Å)", "Te": "9 La (6 at 3.32 and 3 at 3.45 Å)"}, "lowest_mixture_of_other_formulas": [{"formula": "La2Te", "space_group": "I4/mmm", "share_of_atoms": 0.444, "formation_energy_eV_per_atom": -1.236, "structure_is_from": "Alexandria"}, {"formula": "La3CoTe", "space_group": "Pnma", "share_of_atoms": 0.37, "formation_energy_eV_per_atom": -0.774, "structure_is_by_analogy": true}, {"formula": "La4Co", "space_group": "I4_1/amd", "share_of_atoms": 0.185, "formation_energy_eV_per_atom": -0.035, "structure_is_from": "Alexandria"}], "energy_above_that_mixture_meV_per_atom": 37}, "notes_on_the_results": {"notes": ["Through its 4 Te, La1 shares edges with 8 La, and corners with 16 La (La–Te–La 67 to 143°). Through its 2 Te, La2 shares edges with 2 La, and corners with 12 La (La–Te–La 67 to 143°). That count leaves out Co.", "The formation energy is relative to double hcp La, ferromagnetic fcc Co (lower in r²SCAN+rVV10 than its usual form) and trigonal Te.", "The relaxed crystal is itself among the listed phases, one built by analogy with a form of Tb₆CoTe₂.", "The magnetic order is undecided, since the lowest states are too close to rank with confidence. DFT often gives a metal weak moments that the real one lacks, so this one's may not be real.", "In its magnetic order, a distortion strains the crystal by up to 0.2% and shifts atoms by up to 0.03 Å, which is averaged out in the structure that is given."]}, "run_times": {"relaxation_and_ground_state": ["The learned potential PET-OMat, first guess at the structure, which DFT may not use (9 atoms): 7 s on 4 vCPUs (AMD EPYC).", "r²SCAN+rVV10 single point, 6 runs (9 atoms): from 20 s (250 k-points, light settings) to 95 s (250 k-points, spin-polarised, light settings) on 4 vCPUs (AMD EPYC), summing to 6.4 min.", "r²SCAN+rVV10 single point, 13 runs (spin-polarised): from 29 s (18 atoms, 5×5×5 k-mesh, light settings) to 2.6 min (36 atoms, 120 k-points, light settings) on 16 vCPUs (AMD EPYC), summing to 15 min.", "r²SCAN+rVV10 relaxation, 5 runs (spin-polarised): from 62 s (9 atoms, 225 k-points, 5 steps) to 3.5 min (18 atoms, 80 k-points, 4 steps) on 16 vCPUs (AMD EPYC), summing to 11 min.", "r²SCAN+rVV10 single point with band energies (18 atoms, 216 k-points, bands at 110 k-points, spin-polarised): 6.2 min on 16 vCPUs (AMD EPYC).", "r²SCAN+rVV10 single point with density of states (18 atoms, 32 k-points, 256-point k-mesh for the density of states, spin-polarised): 3.1 min on 16 vCPUs (AMD EPYC).", "r²SCAN+rVV10+SOC single point with density of states (18 atoms, 32 k-points, 256-point k-mesh for the density of states): 11 min on 16 vCPUs (AMD EPYC).", "Together these used 13 vCPU-hours."]}}